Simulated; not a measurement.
{"formula": "TbScGe", "space_group": "I4/mmm", "property": "Bader charges", "method": {"name": "r²SCAN, with Bader's analysis of the density", "program": "our DFT code", "known_error": "In our tests on ten compounds of lanthanides with 4f in the core, our DFT code's charge on the lanthanide was 0.03 to 0.08 e higher than VASP's, and no other element's differed by more."}, "notes": ["A Bader charge is not an oxidation state: in a salt it's usually smaller, and in an alloy it also counts how the atoms share the space.", "Our own script averages the atoms' charges, and gives any maximum of the density on a bond between two like atoms of a non-metal or metalloid to those atoms.", "Electrons between the atoms, as in an electride, count as an atom's unless the density has a maximum there.", "The remaining notes are on the crystal's structure and ground state.", "Tb is calculated as trivalent, with its 4f electrons held in the core, so their moment and levels are left out. Its PAW file is pslibrary's, regenerated with an added f projector that was set by agreement with VASP.", "r²SCAN can give a metal moments that are too large, or that the real one lacks, and can choose the wrong order."], "caution": "Some of these results are doubtful; see the notes after them.", "values": {"mean_charges_e": {"Tb": 1.37, "Sc": null, "Ge": -2.31}, "mean_basin_volumes_Å3": {"Tb": 20.4, "Sc": 14.6, "Ge": 33.9}, "electrons_outside_the_atoms_per_formula_unit": null}, "structure": {"cell": {"a": 4.238, "c": 15.565}, "sites": [["Tb", "4e", 0, 0, 0.1776], ["Sc", "4c", 0, 0.5, 0], ["Ge", "4e", 0, 0, 0.373]], "relaxed_in": "r²SCAN", "starting_structure": "a calculated one from the Materials Project"}, "ground_state": {"method": "r²SCAN", "program": "our DFT code", "energy_above_hull_meV_per_atom": 0, "magnetic_order_without_4f_moments": "ferromagnetic"}, "notes_on_the_results": {"notes": ["The density has maxima away from the nuclei, whose 0.13 electrons per formula unit belong to no atom.", "Some are so faint that a small change of the density could remove them. Sc has +1.08 e with them and about +0.94 without, so its charge is not settled."]}, "run_times": {"this_property": ["Our DFT code, r²SCAN single point with Bader charges (6 atoms, 784 k-points, spin-polarised): 49 s on 4 vCPUs (AMD EPYC)."]}}